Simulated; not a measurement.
{"formula": "BaCaAuZn", "space_group": "Amm2", "property": "Bader charges", "method": {"name": "r²SCAN, with Bader's analysis of the density", "program": "our DFT code", "known_error": "In our tests on over 100 crystals, our DFT code's and VASP's mean charges of an element differed by 0.01 e in the median, and by about 0.3 e at most, in perchlorates, where our DFT code's match a calculation with all the electrons."}, "notes": ["A Bader charge is not an oxidation state: in a salt it's usually smaller, and in an alloy it also counts how the atoms share the space.", "Our own script averages the atoms' charges, and gives any maximum of the density on a bond between two like atoms of a non-metal or metalloid to those atoms.", "Electrons between the atoms, as in an electride, count as an atom's unless the density has a maximum there.", "The values leave out spin–orbit coupling."], "structure": {"cell": {"a": 4.48, "b": 4.495, "c": 12.148}, "sites": [["Ba", "2a", 0, 0, 0], ["Ca", "2b", 0.5, 0, 0.2823], ["Au", "2a", 0, 0, 0.7198], ["Zn", "2b", 0.5, 0, 0.6038]], "relaxed_in": "r²SCAN", "starting_structure": "a calculated one from the Alexandria database"}, "values": {"mean_charges_e": {"Ba": 1.09, "Ca": 1.32, "Au": -1.66, "Zn": -0.75}, "mean_basin_volumes_Å3": {"Ba": 31.9, "Ca": 18.3, "Au": 41.0, "Zn": 31.1}}, "ground_state": {"method": "r²SCAN", "program": "our DFT code", "energy_above_hull_meV_per_atom": 62, "magnetic_order": "none"}, "run_times": {"this_property": ["Our DFT code, r²SCAN single point with Bader charges (4 atoms, 1,760 k-points): 50 s on 4 vCPUs (AMD EPYC)."]}}